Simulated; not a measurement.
{"formula": "Cu3PSe4", "space_group": "Pmn2_1", "property": "point defect", "of": {"defect": "interstitial Li"}, "method": {"name": "HSE06 supercell at one k-point, with the atoms held where r²SCAN left them after a search in PBEsol, and corrected for its size", "program": "VASP 6.6.1, with our DFT code for the band gap and the permittivities, our DFT code for the step to the valence-band top, and pydefect 0.10.1 for the correction", "known_error": "This sort of defect wasn't checked systematically, but donors' levels deeper than 0.1 eV were 0.3 eV from measured ones on average, and anion vacancies' 0.5 eV. Any check of this hybrid's levels against measurement, here or in the notes, used r²SCAN's step from the supercell's highest filled level to the valence-band top. None was repeated with the hybrid's own step, which is used here. That step is calculated in our DFT code, and is taken to be the same in VASP."}, "notes": ["The study in r²SCAN has these doubts. A charge more negative than 0 would be unusual for this defect, and isn't counted. Its last electrons may be trapped on the host's atoms beside it. Whether a charge more negative than +1 is stable isn't known, since that turns on an energy that this method can't give. The hybrid ran only on its structures, so a level beside a charge of −1 isn't settled here either.", "Only its likeliest places were calculated, so a lower one may have been missed. Only the nearest neighbours are listed, so longer bonds may be left out.", "The remaining notes are on the crystal's structure and ground state.", "r²SCAN puts Cu's and Ag's filled d levels too high, so such a compound's gap is typically 0.6 to 1.1 eV too narrow, and can close."], "caution": "Some of these results are doubtful; see the notes after them.", "structure": {"cell": {"a": 7.675, "b": 6.668, "c": 6.377}, "sites": [["Cu", "2a", 0, 0.1539, 0], ["Cu", "4b", 0.2465, 0.3242, 0.4897], ["P", "2a", 0, 0.8275, 0.4989], ["Se", "2a", 0, 0.1453, 0.623], ["Se", "2a", 0, 0.8214, 0.1423], ["Se", "4b", 0.2427, 0.6639, 0.6168]], "relaxed_in": "r²SCAN", "starting_structure": "a measured one from the Crystallography Open Database"}, "values": {"host_band_gap_eV": 1.06, "stable_charges": [1], "further_charges_may_be_stable": true, "transition_levels": []}, "ground_state": {"method": "r²SCAN", "program": "our DFT code", "energy_above_hull_meV_per_atom": 0, "magnetic_order": "none"}, "notes_on_the_results": {"notes": ["Charges from +1 to −1 were calculated, in a supercell of 64 atoms whose images lie 12.0 Å apart. There, at one mean-value k-point, away from Γ, VASP relaxed six defect structures with PBEsol, and then, with r²SCAN, the best at each charge that the defect held. A relaxation stops, often at its first step in the second functional, once it is predicted to gain under 4 meV more in the first or 8 meV in the second, and that gain is counted. One that runs out of steps may have up to 50 meV left. The size correction (after Kumagai and Oba) uses a static permittivity of 12.3 to 13.1 by axis, from our DFT code's perturbation theory with r²SCAN. That functional gives this crystal a direct gap of only 0.34 eV, so the permittivity is a rough one, from a coarse k-mesh that avoids the points of high symmetry.", "VASP then ran HSE06 on three of the defect's structures and on the perfect cell, with the atoms held. Those are the states that were stable in r²SCAN or might become so, and the hybrid hasn't tested any other charge. The valence-band top is the perfect cell's highest level, moved by HSE06's own step from its k-point to the true top, and the gap of 1.1 eV is HSE06's by our DFT code. The step from the perfect cell's highest filled level to the valence-band top is 0.21 eV, by two HSE06 runs in our DFT code on r²SCAN's structures: the perfect supercell at its one k-point, and the crystal's own cell on a k-mesh. Having only one k-point shifts that level, usually downwards through the exact exchange, and counting the step from it cancels that error.", "As the Fermi level rises through the gap, the defect's charge seems to go from +1 to −1. (+1/−1) isn't settled, and came out 1.00 eV above the valence-band top and 0.06 eV below the conduction-band bottom. It takes more than one electron at once, but there the charge 0 lies 0.05 eV higher by a hydrogen-like estimate, so near that a negative U isn't shown.", "Counting from the valence-band top, the study from r²SCAN's energies, in the same gap, has (+1/−1) at 0.90 eV. Not all of that study's levels are settled.", "At a charge of +1, it has 5 Cu at 2.56 to 3.12 Å and 6 Se at 2.63 to 2.89 Å. At a charge of −1, it has 3 Se at 2.48 to 2.57 Å, 4 Cu at 2.60 to 2.86 Å and 2 P at 2.75 to 3.01 Å."]}, "run_times": {"this_property": ["Our DFT code, r²SCAN single point (16 atoms, 36 k-points): 10 s on 4 vCPUs (AMD EPYC).", "Our DFT code, HSE06 single point with band energies (16 atoms, 54 k-points, bands at 3 k-points): 4.8 min on 16 vCPUs (AMD EPYC).", "Our DFT code, r²SCAN single point with band energies (16 atoms, 64 k-points, bands at 4 k-points): 28 s on 4 vCPUs (AMD EPYC).", "Our DFT code, r²SCAN DFPT permittivity and Born charges with their ground state (16 atoms, 36 k-points): 5.7 min on 16 vCPUs (AMD EPYC).", "Our DFT code, r²SCAN DFPT Γ-point phonons with their ground state (16 atoms, 36 k-points): 51 min on 16 vCPUs (AMD EPYC).", "pydefect, finite-size charge corrections, 8 runs: 2 to 3 s each on 4 vCPUs, summing to 17 s.", "Our DFT code, HSE06 single point of the perfect supercell for the step to the valence-band top (64 atoms, 1 k-point): 56 s on 16 vCPUs (Intel Xeon).", "Our DFT code, HSE06 single point with band edges for the step to the valence-band top (16 atoms, 64 k-points): 30 s on 16 vCPUs (Intel Xeon).", "Its runs, timed or not, include those on the perfect crystal, and the semilocal search for the defect's structures."]}}